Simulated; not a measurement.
{"formula": "Pb5S2I6", "space_group": "C2/m", "property": "the gap and the moments in a hybrid functional", "method": {"name": "a hybrid functional, starting from the crystal as relaxed in r²SCAN+rVV10", "program": "dft", "settings": {"hybrid": "PBE0"}, "run_in": "PBE0", "as_run": ["The DFT code calculated the crystal as relaxed in r²SCAN+rVV10, with no atom moved, in PBE0, which has 25% exact exchange at every range, with the rest of exchange and correlation from PBE."], "in_general": "Bands and any moments are made self-consistent in the hybrid from the ground state's magnetic order, with atoms held and without spin–orbit coupling. The less a crystal screens, the more exact exchange it needs. In our tests against 125 nonmagnetic solids' measured gaps, HSE06 was mostly nearer where PBE0 gave under 5 eV, which averaged 0.5 too wide. PBE0 was nearer above. Beyond 6.5 eV both fell short. The DFT code gives the levels and the moments, and our own scripts find the band edges among them.", "caveats": ["Spin–orbit coupling, which is left out, may narrow this gap. In our tests on 186 insulators with lead, pooled over methods from PBE and r²SCAN to hybrids and G₀W₀, it took 0.3 eV off the gap in the median, and up to 1.4."]}, "notes": ["The DFT code calculated the crystal as relaxed in r²SCAN+rVV10, with no atom moved, in PBE0, which has 25% exact exchange at every range, with the rest of exchange and correlation from PBE."], "values": {"band_gap_by_PBE0_in_eV": 3.1}, "structure": {"cell": {"a": 14.4, "b": 4.451, "c": 14.642, "beta": 98.04}, "sites": [["Pb", "2a", 0, 0, 0], ["Pb", "4i", 0.127, 0, 0.4637], ["Pb", "4i", 0.216, 0, 0.7606], ["S", "4i", 0.281, 0, 0.5951], ["I", "4i", 0.1193, 0, 0.2036], ["I", "4i", 0.3633, 0, 0.0645], ["I", "4i", 0.4268, 0, 0.3557]], "relaxed_in": "r²SCAN+rVV10", "starting_structure": "a measured one from the Crystallography Open Database"}, "notes_on_the_results": {"notes": ["Band gap (PBE0): 3.10 eV, direct, at the zone-boundary point k = (1, 0, 0). Spin–orbit coupling, which is left out, may narrow this gap. In our tests on 186 insulators with lead, pooled over methods from PBE and r²SCAN to hybrids and G₀W₀, it took 0.3 eV off the gap in the median, and up to 1.4. r²SCAN+rVV10's own gap is 2.09 eV, and direct. Here k is in the reciprocal axes of the conventional cell."]}, "run_times": {"this_calculation": ["PBE0 single point with band energies (13 atoms, 24 k-points, bands at 5 k-points): 93 s on 16 vCPUs (Intel Xeon)."]}}